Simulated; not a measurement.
{"formula": "C14H17N3O5", "space_group": "P-1", "property": "relaxed structure and formation energy", "method": {"name": "r²SCAN+rVV10", "program": "dft", "known_error": "On molecular and organic crystals with hydrogen in our tests, none with a Hubbard U, it put 14 formation energies 0.1 eV per atom below their measured enthalpies, and made volumes 5% too small, on average. Its competing phases and elements may have used any of our builds. Put on one zero, their energies agreed within 0.13 meV per atom in nine of ten, but about one magnetic run in fifty ended in another state."}, "notes": ["The hull is built from a list of measured and predicted phases of these elements, in the same method. Most of those were relaxed by a learned potential and then loosely by DFT, which in a few left the potential's cell as it was.", "The formation energy leaves out zero-point energy, which matters with so much hydrogen, and in our tests those of compounds rich in N–H bonds lay 0.06 to 0.19 eV per atom below their measured enthalpies.", "The cohesive energy is relative to free atoms, and not to free molecules.", "An organic compound can lie far above the hull and still keep, since its bonds change only over high barriers.", "The groups are judged by their atoms' distances, and leave out bonds to metals.", "A label such as C1 counts that element's sites, in the structure's order.", "The formation energy is relative to graphite, H₂ molecules, O₂ molecules and N₂ molecules.", "Our list of phases has no other structure of this formula, so none was compared.", "In a crystal of molecules, the gap in r²SCAN+rVV10 was typically 35 to 45% narrower than by G₀W₀ in our tests."], "values": {"formation_energy_eV_per_atom": -0.343, "energy_above_hull_meV_per_atom": 168, "cohesive_energy_eV_per_atom": 4.86, "band_gap_eV": 2.99, "gap_is_direct": true, "least_direct_gap_eV": 2.99, "density_g_per_cm3": 1.5, "volume_Å3_per_atom": 8.7, "magnetic_order": "none", "covalent_groups_of_non_metals_per_formula_unit": {"C6H9N2": 1, "C7H4NO4": 1, "CH4O": 1}, "dimensions_of_bonding": 0, "is_polar": false, "nearest_neighbours_Å": {"H–O": 0.99, "H–N": 1.01, "C–H": 1.08, "C–O": 1.22, "C–N": 1.33, "C–C": 1.36}, "neighbours": {"C1, C2, C3, C9 and C12": "1 H at 1.08 Å and 2 C at 1.36 to 1.41 Å (C–C–C 118 to 121°)", "C4": "3 C (1 at 1.37, 1 at 1.41 and 1 at 1.49 Å)", "C5 and C6": "1 N at 1.33 Å and 2 C at 1.39 to 1.51 Å", "C7 and C13": "2 O at 1.22 to 1.32 Å (121 to 126° apart) and 1 C at 1.49 to 1.51 Å", "C8": "1 H at 1.08 Å, 1 N at 1.35 Å and 1 C at 1.36 Å (N–C–C 121°)", "C10": "2 N at 1.33 and 1.36 Å and 1 C at 1.41 Å", "C11": "3 H at 1.09 Å and 1 C at 1.49 Å", "C14": "3 H (2 at 1.09 and 1 at 1.10 Å) and 1 O at 1.42 Å", "H1, H2, H4, H5, H6, H7, H9, H11, H12, H14, H15 and H17": "1 C at 1.08 to 1.10 Å", "H3": "1 O at 1.01 Å, facing 1 O at 1.68 Å (O–H···O 160°)", "H8": "1 O at 0.99 Å, facing 1 O at 1.77 Å (O–H···O 165°)", "H10": "1 N at 1.01 Å, facing 1 O at 2.05 Å (N–H···O 158°)", "H13 and H16": "1 N at 1.04 to 1.05 Å, facing 1 O at 1.69 to 1.70 Å (N–H···O 174 to 175°)", "O1 and O2": "1 H at 0.99 to 1.01 Å and 1 C at 1.32 to 1.42 Å", "O3, O4 and O5": "1 C at 1.22 to 1.27 Å", "N1": "2 C at 1.33 Å (119° apart)", "N2": "1 H at 1.05 Å and 2 C at 1.35 and 1.36 Å (C–N–C 122°)", "N3": "2 H at 1.01 and 1.04 Å (120° apart) and 1 C at 1.33 Å"}, "lowest_mixture_of_other_formulas": [{"formula": "NH3·H2O", "space_group": "Pbca", "share_of_atoms": 0.359, "formation_energy_eV_per_atom": -0.675}, {"formula": "C", "share_of_atoms": 0.346}, {"formula": "(NH4)2CO3·H2O", "space_group": "Pnma", "share_of_atoms": 0.218, "formation_energy_eV_per_atom": -0.855, "structure_is_from": "OQMD"}, {"formula": "H2O", "space_group": "R-3", "share_of_atoms": 0.077, "formation_energy_eV_per_atom": -1.067, "structure_is_from": "the Materials Project"}], "energy_above_that_mixture_meV_per_atom": 168}, "structure": {"cell": {"a": 6.943, "b": 9.333, "c": 10.604, "alpha": 93.57, "beta": 96.92, "gamma": 94.25}, "sites": [["C", "2i", 0.0428, 0.231, 0.4308], ["C", "2i", 0.0468, 0.7995, 0.9943], ["C", "2i", 0.0456, 0.9924, 0.6947], ["C", "2i", 0.0888, 0.0925, 0.3889], ["C", "2i", 0.0812, 0.2795, 0.101], ["C", "2i", 0.1315, 0.5458, 0.8842], ["C", "2i", 0.1659, 0.4035, 0.8222], ["C", "2i", 0.1324, 0.7228, 0.6141], ["C", "2i", 0.224, 0.7469, 0.0339], ["C", "2i", 0.2262, 0.9423, 0.7389], ["C", "2i", 0.2817, 0.0398, 0.4326], ["C", "2i", 0.2682, 0.6166, 0.9786], ["C", "2i", 0.2773, 0.2269, 0.1458], ["C", "2i", 0.4519, 0.6261, 0.3902], ["H", "2i", 0.0179, 0.1008, 0.7261], ["H", "2i", 0.0064, 0.8997, 0.0362], ["H", "2i", 0.075, 0.5882, 0.2961], ["H", "2i", 0.144, 0.3008, 0.4969], ["H", "2i", 0.1771, 0.6181, 0.5857], ["H", "2i", 0.2723, 0.9225, 0.431], ["H", "2i", 0.3383, 0.0855, 0.5282], ["H", "2i", 0.2969, 0.4509, 0.3141], ["H", "2i", 0.3255, 0.8061, 0.1079], ["H", "2i", 0.3323, 0.1191, 0.8519], ["H", "2i", 0.3861, 0.0729, 0.3684], ["H", "2i", 0.4041, 0.5722, 0.0088], ["H", "2i", 0.3968, 0.7674, 0.7294], ["H", "2i", 0.4637, 0.6858, 0.4831], ["H", "2i", 0.4207, 0.4359, 0.6113], ["H", "2i", 0.4843, 0.9738, 0.8565], ["H", "2i", 0.4541, 0.7022, 0.3156], ["O", "2i", 0.0376, 0.3513, 0.7246], ["O", "2i", 0.278, 0.5329, 0.3736], ["O", "2i", 0.3039, 0.3368, 0.859], ["O", "2i", 0.3148, 0.1102, 0.0938], ["O", "2i", 0.388, 0.3039, 0.2322], ["N", "2i", 0.0381, 0.4034, 0.1552], ["N", "2i", 0.2628, 0.8072, 0.6974], ["N", "2i", 0.3636, 0.0214, 0.8164]], "relaxed_in": "r²SCAN+rVV10", "before_relaxation": {"source": "a measured one from the Crystallography Open Database", "space_group": "P-1", "cell": {"a": 7.219, "b": 9.509, "c": 11.139, "alpha": 94.44, "beta": 99.76, "gamma": 92.5}, "sites": [["C", "2i", 0.014, 0.2294, 0.4275], ["C", "2i", 0.0548, 0.7936, 0.9886], ["C", "2i", 0.0583, 0.9838, 0.7033], ["C", "2i", 0.0679, 0.098, 0.3821], ["C", "2i", 0.0741, 0.2815, 0.1029], ["C", "2i", 0.1276, 0.541, 0.8845], ["C", "2i", 0.1592, 0.3993, 0.8243], ["C", "2i", 0.1599, 0.7277, 0.6147], ["C", "2i", 0.2249, 0.7381, 0.0281], ["C", "2i", 0.2394, 0.9369, 0.746], ["C", "2i", 0.2608, 0.0482, 0.4254], ["C", "2i", 0.2618, 0.6087, 0.9759], ["C", "2i", 0.2648, 0.2244, 0.1476], ["C", "2i", 0.4474, 0.6266, 0.3736], ["H", "2i", 0.0248, 0.0712, 0.7337], ["H", "2i", 0.0264, 0.8806, 0.0229], ["H", "2i", 0.058, 0.594, 0.287], ["H", "2i", 0.0972, 0.2864, 0.4862], ["H", "2i", 0.1953, 0.6408, 0.5848], ["H", "2i", 0.2592, 0.9475, 0.409], ["H", "2i", 0.2964, 0.0728, 0.5118], ["H", "2i", 0.3, 0.47, 0.324], ["H", "2i", 0.3135, 0.7872, 0.089], ["H", "2i", 0.338, 0.095, 0.855], ["H", "2i", 0.3498, 0.0925, 0.3832], ["H", "2i", 0.3748, 0.5678, 0.0017], ["H", "2i", 0.392, 0.782, 0.727], ["H", "2i", 0.4167, 0.7225, 0.3903], ["H", "2i", 0.4556, 0.3979, 0.5625], ["H", "2i", 0.465, 0.979, 0.861], ["H", "2i", 0.4912, 0.6169, 0.2968], ["O", "2i", 0.0312, 0.3486, 0.7307], ["O", "2i", 0.2869, 0.5363, 0.368], ["O", "2i", 0.2937, 0.3331, 0.8602], ["O", "2i", 0.2965, 0.1089, 0.0978], ["O", "2i", 0.3748, 0.2969, 0.2315], ["N", "2i", 0.0374, 0.4055, 0.1553], ["N", "2i", 0.2829, 0.8098, 0.7], ["N", "2i", 0.3671, 0.0125, 0.8268]]}}, "measured": ["The calculation began from the structure of COD 2228660 (Aghabozorg et al., Acta Crystallographica E, 2011, doi:10.1107/S1600536810050245)."], "notes_on_the_results": {"notes": ["DFT reaches this structure both by itself and after a learned potential has taken the relaxation's first steps. No distortion of lower symmetry was looked for, except any that an order of spins or orbitals brings, so the crystal may be unstable against one.", "Its volume ends 10% smaller than in the measured structure from which it began. The calculation leaves out thermal and zero-point expansion.", "The strongest bonds, judged by their lengths, form separate C₆H₉N₂, C₇H₄O₄N and CH₄O groups, and the shortest contact between those is H–O at 1.68 Å. Between atoms other than H it is O–O at 2.64 Å.", "No moments survive from a start with parallel spins.", "The band gap is direct, at the zone-boundary point k = (0.5, 0, 0). The valence bands are as high at the zone-boundary point k = (0, 0.5, 0), to within 0.01 eV. The conduction bands are as low at the zone-boundary point k = (0.5, 0, −0.5), to within 0.01 eV. Here k is in the reciprocal axes of the conventional cell."]}, "run_times": {"relaxation_and_ground_state": ["The learned potential PET-MAD, first guess at the structure, which DFT may not use (78 atoms): 2.8 min on 4 vCPUs (AMD EPYC).", "r²SCAN+rVV10 single point, 2 runs (78 atoms, 12 k-points, spin-polarised): 18 to 22 s each on 16 vCPUs (Intel Xeon).", "r²SCAN+rVV10 relaxation, 5 runs (78 atoms): from 13 s (18 k-points, 2 steps) to 94 s (12 k-points, 23 steps) on 16 vCPUs (Intel Xeon), summing to 4.4 min.", "r²SCAN+rVV10 single point with band energies, 3 runs (78 atoms, 18 k-points): from 26 s (bands at 15 k-points) to 53 s (bands at 80 k-points) on 16 vCPUs (Intel Xeon), summing to 2.1 min.", "Together these used 2.1 vCPU-hours."]}}